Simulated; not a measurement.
{"formula": "CaIr2Ga3", "space_group": "Cmcm", "property": "orbital make-up of the electronic states", "method": {"name": "r²SCAN, with Löwdin's projections of the states", "program": "our DFT code", "known_error": "In our tests on 61 crystals, our DFT code and VASP agreed within 0.05 eV on a centre and 1 point on a share nine times in ten, but another choice of orbitals often changes a share by 10 to 60% of itself, and typically moves a centre by 0.1 eV, or by 0.3 for an early metal's d and 0.7 for a metal's p."}, "notes": ["Our DFT code projects the states on free atoms' orbitals, made orthogonal by Löwdin's method, and our own script averages over energy, so counts and shares are approximate.", "A shell's centre is the mean energy of the middle 80% of its filled states, over all its element's atoms, and its marks are the means around their 10% and 90% points. Its count includes its share of the bonds, so a formally empty shell has one too.", "Energies are from the Fermi level, and states are counted down to −12 eV, or −17 for Ga 4s and Ga 4p. A shell may have gaps between its marks, so its centre is a mean and needn't be a level. Weight in a distant band can pull a mark far out, and the centre too.", "Densities of states are of both spins, and are converged to about 5%, except beside narrow peaks and in dips. Those at the Fermi level are averaged over about 0.1 eV, so beside a steep edge they take in its tail.", "The rest of the states lies in shells that aren't named, such as most elements' outer s, or in no orbital, as between the atoms. Most metals' empty p shells aren't projected on, so their neighbours' counts and shares take in part of that weight.", "The empty d shell of Ca is projected on for the shares, and not for the counts.", "The d shell of Ca is wide enough to take in part of the neighbours' states, so its weight at the Fermi level can be too high.", "These states are calculated without spin–orbit coupling, which would split Ir 5d."], "values": {"filled_shells": {"Ir 5d": {"electrons_per_atom": 8.1, "centre_eV": -2.94, "lower_mark_eV": -5.4, "upper_mark_eV": -1.1}, "Ga 4s": {"electrons_per_atom": 1.1, "centre_eV": -7.25, "lower_mark_eV": -10.0, "upper_mark_eV": -2.9}, "Ga 4p": {"electrons_per_atom": 2.3, "centre_eV": -3.78, "lower_mark_eV": -8.0, "upper_mark_eV": -0.8}}, "states_at_the_fermi_level_per_eV_per_atom": 0.42, "mean_states_per_eV_per_atom_in_ranges_from_the_fermi_level": {"−1.5 to 0 eV": 0.54, "−0.3 to 0 eV": 0.39, "0 to 0.3 eV": 0.35, "0 to 1.5 eV": 0.32}, "shares_at_the_fermi_level_percent": {"Ir 5d": 37, "Ga 4p": 35, "Ca 3d": 16, "Ga 4s": 4, "the rest": 8}, "states_at_the_fermi_level_per_eV_per_atom_of_its_element": {"Ca 3d": 0.41, "Ir 5d": 0.47, "Ga 4s": 0.032, "Ga 4p": 0.29}}, "structure": {"cell": {"a": 9.643, "b": 7.88, "c": 5.645}, "sites": [["Ca", "4c", 0, 0.1493, 0.25], ["Ir", "8e", 0.2866, 0, 0], ["Ga", "4c", 0, 0.5371, 0.25], ["Ga", "8g", 0.1787, 0.7784, 0.25]], "relaxed_in": "r²SCAN", "starting_structure": "a calculated one from the Open Quantum Materials Database"}, "ground_state": {"method": "r²SCAN", "program": "our DFT code", "energy_above_hull_meV_per_atom": 11, "magnetic_order": "none"}, "notes_on_the_results": {"notes": ["Within 1.5 eV of the Fermi level the density of states, per eV and atom and averaged over about 0.1 eV, is highest (0.93) at −1.30 eV. Within 1.5 eV of the Fermi level it is lowest (0.29) at +1.35 eV."]}, "run_times": {"this_property": ["Our DFT code, r²SCAN single point with density of states, 2 runs (12 atoms, 252 k-points, 1,452-point k-mesh for the density of states): 24 to 33 s each on 16 vCPUs (AMD EPYC).", "Of these, the runs added for the analysis of the shells (methods run: r²SCAN) used 8.8 vCPU-minutes.", "Of these, the runs added for the analysis of the Fermi level (methods run: r²SCAN) used 6.4 vCPU-minutes.", "A calculation may also rest on runs that weren't added for it."]}}